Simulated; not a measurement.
{"material": "amorphous SiO₂/largely crystalline HfO₂ with an oxide layer of 75% Sn and 25% Li", "family": "dipole layers between amorphous silica and largely crystalline hafnia", "design": {"dopant": "Sn", "codopant": "Li", "share": 25}, "added_cations_1e14_per_cm2": {"Li": 1.81, "Sn": 5.44}, "method": "Learned potentials made this structure. NEP89 quenched the two films, and PET-MAD relaxed them, and then, with every mass set to 25 u, melted the middle of the stack at 5000 K, held it at 3200 K for 4.5 ps, cooled it to 1400 K in 9 ps and then to 100 K, and relaxed it. r²SCAN at 500 eV (PAW, Γ point, dipole correction) then relaxed it for up to 12 steps, towards 0.12 eV/Å. Atoms tagged 0 stayed where the potentials put them, and those tagged 2 moved as one body. The undoped stacks' and crystalline oxides' values were calculated beforehand in the DFT code, with the same PAW files. A threshold shift is the vacuum step of a blank, which is the same stack with a layer of HfO₂, less this stack's.", "check_against_measurements": "This method missed its check: for six elements, differences between mean shifts were 0.32 V off, where 0.25 was allowed and predicting no change gives 0.44. That supports a large change's direction, and not its size. The other quantities are unchecked. No measured shift was compared for Li. No measured shift was compared for Sn.", "limits": "There is no silicon channel, gate metal or fixed charge, and the layer was put at the interface by hand. The potentials have no explicit long-range electrostatics. PET-MAD's energies favour large dipoles more than r²SCAN's do, so it probably exaggerates differences between layers. The slab's free faces can set its gap. The melt's height is fixed by an assumed volume for each oxide, which the added thickness mostly repeats.", "note": "This is one small glass. Its step scatters from glass to glass by 0.6 to 1.2 V, depending on the layer, so only the mean of many is a prediction. A state's shares are as the DFT code divides it among the atoms, and another division would give other shares.", "zero_of_the_shifts": "The blank only adds HfO₂ to HfO₂, which should shift nothing, yet its vacuum step lies 0.26 ± 0.05 V from that of the stack with no layer, for an unknown cause. So the zero of these shifts is unsure by about that much, and those from the blank were mostly more negative than the measured ones.", "threshold_shift_of_all_cells_V": {"mean": -0.307, "standard_error": 0.076, "cells": 122, "mean_from_the_stack_with_no_layer": -0.059}, "r2SCAN": {"vacuum_step_hafnia_less_silica_eV": -1.528, "slab_gap_eV": 2.745, "highest_filled_state_shares": {"O": 0.96, "Si": 0.0, "Hf": 0.03, "Sn": 0.01, "Li": 0.0}, "lowest_empty_state_shares": {"O": 0.59, "Si": 0.04, "Hf": 0.01, "Sn": 0.35, "Li": 0.01}, "threshold_shift_V": 0.19, "largest_force_left_eV_per_angstrom": 0.109, "dopants": {"Li": {"effective_coordination_number": 3.55, "oxygen_bond_angstrom": 1.966, "share_of_its_oxygens_on_Si": 0.75, "share_of_its_oxygens_on_Hf": 0.75}, "Sn": {"effective_coordination_number": 4.88, "oxygen_bond_angstrom": 2.028, "share_of_its_oxygens_on_Si": 0.45, "share_of_its_oxygens_on_Hf": 0.41}}, "Si_O_Si_bridges": 40, "oxygens_on_one_Si": 16, "O_O_bonds": 0}, "structure_from_the_learned_potentials": {"cell_angstrom": [10.5, 10.5, 29.0], "elements": "O Si O O O O Si O O O Si O O O Si O O Si O Si O Si O O O Si O Si Si O Si Si O O O O Si O O O O O Si O O O O O Si Si Si Si O O O O O O O O Si O O Si Si Si O O Si O Si O Hf O O O Hf Hf Hf O O O Hf Hf O O O Hf Hf O O Hf O O O O Hf O O Hf Hf Hf O O O O O O Hf O Hf O O O O O Hf O Hf Hf O Hf O Hf O O O O O O Hf O Hf O O O O O Hf Hf O O O O O O O Sn Li Sn O O Sn O O O O O O Sn Li O O Sn Sn", "tags": "101011110110010110111010100010111101110000100001001010100100000101101100222222211122122112121111122112221122211121212121212121212211221212111211111111111111111111111", "positions_angstrom": [[5.347, 9.95, 13.52], [9.276, 6.598, 8.809], [1.534, 10.498, 10.61], [2.996, 5.014, 5.092], [4.101, 0.882, 10.96], [3.568, 8.701, 15.249], [0.481, 2.89, 15.739], [6.252, 8.073, 14.903], [1.563, 6.036, 6.823], [8.629, 6.254, 10.234], [0.342, 0.965, 11.208], [9.256, 2.443, 7.377], [2.486, 1.594, 8.817], [6.92, 1.658, 17.1], [8.118, 1.306, 7.266], [9.35, 3.77, 10.534], [0.847, 8.824, 14.063], [5.619, 5.34, 8.363], [0.283, 7.501, 11.812], [2.937, 0.431, 9.875], [9.142, 7.356, 15.164], [3.418, 9.474, 7.346], [9.658, 5.364, 12.522], [8.483, 7.932, 8.291], [1.728, 5.894, 13.283], [4.455, 5.193, 5.795], [5.246, 6.572, 5.433], [1.819, 4.564, 6.16], [5.375, 1.279, 16.844], [4.248, 5.209, 7.453], [1.763, 5.216, 14.752], [0.463, 3.708, 10.248], [6.8, 1.668, 11.319], [3.17, 4.509, 15.067], [0.328, 7.123, 8.756], [7.278, 9.814, 10.734], [5.078, 9.172, 14.958], [1.158, 5.071, 10.811], [0.644, 3.569, 8.664], [4.739, 2.2, 7.509], [10.146, 8.079, 6.382], [4.772, 8.794, 6.771], [8.642, 5.029, 11.272], [6.522, 4.073, 7.844], [7.016, 1.912, 6.232], [3.622, 9.763, 8.949], [6.17, 6.789, 7.891], [9.369, 0.908, 10.426], [5.922, 2.996, 6.753], [5.887, 7.631, 6.518], [7.734, 0.798, 10.228], [8.675, 8.676, 6.865], [5.119, 2.366, 13.124], [8.685, 10.321, 6.914], [1.021, 2.439, 11.022], [0.257, 4.085, 6.057], [2.465, 3.141, 6.681], [7.183, 4.52, 11.719], [2.119, 8.528, 7.2], [7.323, 1.287, 8.68], [10.026, 3.853, 7.51], [3.101, 0.407, 6.613], [5.366, 3.873, 5.493], [5.565, 4.727, 11.333], [0.922, 7.451, 7.262], [5.148, 1.97, 11.557], [4.92, 3.349, 10.751], [9.201, 5.213, 7.91], [0.67, 5.965, 12.066], [5.478, 5.597, 9.965], [3.167, 1.871, 7.361], [7.318, 8.254, 6.028], [9.676, 2.384, 22.378], [8.321, 9.388, 23.839], [3.071, 5.884, 23.848], [8.321, 5.884, 23.84], [9.689, 5.883, 22.371], [7.02, 4.132, 23.477], [9.689, 9.386, 22.37], [9.393, 5.893, 20.092], [8.693, 5.368, 16.707], [6.914, 9.479, 19.577], [1.774, 7.634, 23.478], [7.026, 7.635, 23.47], [1.649, 2.614, 19.884], [8.263, 0.648, 21.888], [5.871, 2.386, 23.906], [0.183, 2.218, 18.628], [8.117, 7.614, 19.68], [3.013, 4.127, 21.897], [9.43, 0.611, 18.372], [1.766, 0.636, 23.485], [4.611, 2.371, 15.965], [6.958, 2.315, 19.994], [5.792, 5.598, 16.169], [4.19, 9.409, 20.062], [5.387, 9.205, 18.354], [0.619, 2.384, 23.908], [5.542, 4.132, 22.093], [5.036, 3.918, 14.46], [2.974, 4.16, 19.807], [4.437, 5.885, 22.376], [0.293, 4.132, 22.095], [5.881, 5.89, 23.898], [0.276, 9.657, 16.403], [9.483, 2.286, 20.324], [3.025, 7.637, 21.894], [5.541, 0.638, 22.094], [4.424, 2.386, 22.385], [4.569, 0.696, 18.207], [3.005, 0.751, 19.767], [4.087, 5.907, 20.256], [5.882, 9.383, 23.9], [1.8, 8.177, 17.866], [5.552, 7.636, 22.082], [1.163, 3.394, 17.15], [7.02, 0.637, 23.477], [6.834, 5.953, 19.845], [4.436, 9.386, 22.378], [0.278, 9.48, 18.583], [3.062, 2.387, 23.866], [2.775, 7.608, 19.658], [8.264, 4.126, 21.889], [7.892, 4.072, 19.838], [0.63, 5.888, 23.902], [1.598, 5.787, 19.273], [3.07, 9.388, 23.85], [4.089, 2.414, 20.293], [0.293, 0.639, 22.094], [3.012, 0.648, 21.899], [5.435, 5.707, 18.246], [4.307, 7.538, 18.248], [1.768, 4.132, 23.484], [8.313, 2.386, 23.857], [1.65, 9.282, 20.092], [0.303, 7.635, 22.085], [5.481, 10.149, 16.273], [8.276, 7.637, 21.884], [8.044, 0.726, 19.85], [10.341, 5.746, 18.194], [9.39, 9.32, 20.24], [0.629, 9.382, 23.901], [7.022, 3.625, 14.728], [1.552, 0.651, 18.356], [7.781, 7.57, 12.515], [1.195, 1.557, 15.192], [4.959, 5.095, 12.773], [1.706, 8.281, 15.85], [3.157, 3.437, 16.701], [7.796, 3.476, 16.544], [9.454, 3.913, 18.487], [9.454, 2.421, 16.068], [9.568, 7.914, 13.349], [0.088, 0.812, 12.758], [3.952, 4.381, 18.114], [0.564, 4.12, 14.71], [9.621, 7.631, 18.261], [6.762, 4.144, 18.131], [1.376, 6.304, 15.923], [10.492, 0.105, 14.586], [7.338, 2.878, 12.989], [8.707, 9.808, 13.777], [6.873, 7.632, 17.8], [7.016, 9.343, 12.654], [7.426, 6.812, 15.949]]}, "structure_after_r2SCAN": {"cell_angstrom": [10.5, 10.5, 29.0], "elements": "O Si O O O O Si O O O Si O O O Si O O Si O Si O Si O O O Si O Si Si O Si Si O O O O Si O O O O O Si O O O O O Si Si Si Si O O O O O O O O Si O O Si Si Si O O Si O Si O Hf O O O Hf Hf Hf O O O Hf Hf O O O Hf Hf O O Hf O O O O Hf O O Hf Hf Hf O O O O O O Hf O Hf O O O O O Hf O Hf Hf O Hf O Hf O O O O O O Hf O Hf O O O O O Hf Hf O O O O O O O Sn Li Sn O O Sn O O O O O O Sn Li O O Sn Sn", "tags": "101011110110010110111010100010111101110000100001001010100100000101101100222222211122122112121111122112221122211121212121212121212211221212111211111111111111111111111", "positions_angstrom": [[5.17, 9.612, 13.305], [9.276, 6.598, 8.809], [1.482, 10.415, 10.543], [2.996, 5.014, 5.092], [4.027, 0.818, 10.955], [3.409, 8.345, 15.041], [0.453, 2.516, 15.464], [6.079, 7.714, 14.728], [1.563, 6.036, 6.823], [8.592, 6.182, 10.194], [0.274, 0.841, 11.162], [9.256, 2.443, 7.377], [2.486, 1.594, 8.817], [6.884, 1.261, 16.862], [8.118, 1.306, 7.266], [9.326, 3.691, 10.507], [0.684, 8.594, 13.899], [5.619, 5.34, 8.363], [0.221, 7.387, 11.668], [2.886, 0.4, 9.857], [8.986, 7.106, 14.953], [3.418, 9.474, 7.346], [9.594, 5.314, 12.479], [8.483, 7.932, 8.291], [1.616, 5.823, 13.3], [4.455, 5.193, 5.795], [5.246, 6.572, 5.433], [1.819, 4.564, 6.16], [5.316, 0.946, 16.615], [4.248, 5.209, 7.453], [1.633, 4.924, 14.649], [0.438, 3.609, 10.245], [6.752, 1.529, 11.283], [3.05, 4.257, 14.956], [0.328, 7.123, 8.756], [7.205, 9.698, 10.575], [4.918, 8.815, 14.733], [1.166, 4.936, 10.838], [0.644, 3.569, 8.664], [4.739, 2.2, 7.509], [10.146, 8.079, 6.382], [4.772, 8.794, 6.771], [8.593, 4.946, 11.217], [6.522, 4.073, 7.844], [7.016, 1.912, 6.232], [3.622, 9.763, 8.949], [6.17, 6.789, 7.891], [9.323, 0.784, 10.357], [5.922, 2.996, 6.753], [5.887, 7.631, 6.518], [7.694, 0.702, 10.178], [8.675, 8.676, 6.865], [5.08, 2.235, 13.059], [8.685, 10.321, 6.914], [0.946, 2.321, 11.016], [0.257, 4.085, 6.057], [2.465, 3.141, 6.681], [7.148, 4.408, 11.654], [2.119, 8.528, 7.2], [7.323, 1.287, 8.68], [10.026, 3.853, 7.51], [3.101, 0.407, 6.613], [5.366, 3.873, 5.493], [5.533, 4.636, 11.299], [0.922, 7.451, 7.262], [5.105, 1.883, 11.502], [4.909, 3.262, 10.686], [9.201, 5.213, 7.91], [0.632, 5.882, 12.018], [5.442, 5.56, 9.965], [3.167, 1.871, 7.361], [7.318, 8.254, 6.028], [9.582, 1.998, 22.103], [8.227, 9.002, 23.564], [2.976, 5.498, 23.574], [8.227, 5.497, 23.565], [9.595, 5.497, 22.096], [6.925, 3.745, 23.203], [9.595, 8.999, 22.095], [9.285, 5.452, 19.778], [8.613, 5.021, 16.405], [6.82, 9.102, 19.288], [1.68, 7.248, 23.204], [6.932, 7.248, 23.195], [1.555, 2.254, 19.639], [8.168, 0.262, 21.613], [5.777, 2.0, 23.632], [0.104, 1.841, 18.392], [8.043, 7.209, 19.41], [2.919, 3.74, 21.622], [9.344, 0.254, 18.127], [1.672, 0.25, 23.211], [4.574, 2.099, 15.805], [6.862, 1.943, 19.722], [5.638, 5.27, 15.918], [4.087, 9.034, 19.778], [5.291, 8.836, 18.077], [0.524, 1.998, 23.633], [5.448, 3.746, 21.819], [4.992, 3.777, 14.419], [2.858, 3.805, 19.541], [4.342, 5.498, 22.101], [0.199, 3.746, 21.82], [5.787, 5.503, 23.623], [0.119, 9.329, 16.231], [9.384, 1.941, 20.049], [2.931, 7.25, 21.619], [5.446, 0.252, 21.819], [4.33, 1.999, 22.11], [4.506, 0.346, 17.968], [2.945, 0.395, 19.504], [4.002, 5.527, 19.978], [5.788, 8.997, 23.625], [1.742, 7.877, 17.612], [5.457, 7.25, 21.807], [1.024, 3.086, 16.904], [6.925, 0.251, 23.202], [6.728, 5.572, 19.624], [4.342, 9.0, 22.103], [0.18, 9.109, 18.364], [2.968, 2.001, 23.592], [2.675, 7.24, 19.386], [8.169, 3.739, 21.614], [7.796, 3.7, 19.565], [0.535, 5.502, 23.627], [1.503, 5.415, 18.976], [2.976, 9.001, 23.575], [3.999, 2.048, 20.021], [0.198, 0.252, 21.82], [2.917, 0.262, 21.624], [5.325, 5.339, 18.044], [4.223, 7.165, 17.983], [1.674, 3.745, 23.21], [8.219, 2.0, 23.582], [1.526, 8.862, 19.871], [0.209, 7.249, 21.81], [5.35, 9.824, 16.014], [8.182, 7.25, 21.61], [7.932, 0.349, 19.577], [10.262, 5.353, 17.827], [9.275, 8.932, 19.972], [0.534, 8.995, 23.626], [6.991, 3.369, 14.584], [1.468, 0.279, 18.133], [7.615, 7.384, 12.324], [1.238, 1.183, 15.039], [4.927, 4.978, 12.744], [1.537, 7.949, 15.623], [3.057, 3.047, 16.482], [7.807, 3.077, 16.347], [9.283, 3.464, 18.098], [9.411, 1.964, 15.658], [9.4, 7.713, 13.158], [-0.043, 0.647, 12.694], [3.86, 3.996, 17.868], [0.526, 3.754, 14.434], [9.571, 7.232, 18.002], [6.673, 3.803, 17.849], [1.123, 5.938, 15.858], [10.323, -0.133, 14.489], [7.28, 2.665, 12.886], [8.545, 9.606, 13.607], [6.787, 7.22, 17.566], [6.874, 9.161, 12.451], [7.302, 6.454, 15.706]]}, "run_times": ["melt and quench of 2 cells with the learned potential PET-MAD, 64 runs (165 atoms): 2,043 to 7,352 s each on 4 vCPUs (AMD EPYC, Intel Xeon).", "r²SCAN relaxation, 126 runs (165 atoms): 115 to 735 s each on 16 vCPUs (AMD EPYC, Intel Xeon).", "HSE06 single point, 3 runs (165 atoms): 440 to 572 s each on 16 vCPUs (AMD EPYC)."]}